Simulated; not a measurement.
{"formula": "Cu3V4S8", "space_group": "Cm", "property": "magnetocrystalline anisotropy and orbital moments", "method": {"name": "r²SCAN with spin–orbit coupling, in the projected form, by second variation, summed by tetrahedra, without the spins' canting", "program": "dft", "known_error": "On 20 ferromagnetic metals in our tests, given their measured structures and orders, it had the measured easy direction for 16 and the anisotropy constant within a factor of two for 10, but another order can reverse its sign. r²SCAN has no unique form for spins that can tilt. On 60 random magnets with small cells, in the DFT code but with smearing, older PAW data and coarser k-meshes, the spin–orbit part in its multicollinear form, which we trust less, differed from the projected form's by a median of 21%, and had the other sign for 6."}, "notes": ["These values belong to the calculated collinear order, which may well not be the real one, and another order would have others.", "The anisotropy is for 0 K, and includes the dipolar energy. We haven't tested the orbital moments against measurements.", "An element's sites are numbered as they come in the structure.", "The remaining notes are on the crystal's structure and ground state.", "Without a U, r²SCAN can turn an insulating sulfide or selenide with moments into a metal, as r²SCAN did GaV₄S₈ in our tests, though most such metals had no gap in HSE06 either.", "r²SCAN can give a metal moments that are too large, or that the real one lacks, and can choose the wrong order."], "caution": "Some of these results are doubtful; see the notes after them.", "structure": {"cell": {"a": 12.193, "b": 6.906, "c": 7.264, "beta": 123.8}, "sites": [["Cu", "2a", 0, 0, 0], ["Cu", "4b", 0.2412, 0.2444, 0.0008], ["V", "2a", 0.3554, 0, 0.5824], ["V", "2a", 0.8371, 0, 0.5677], ["V", "4b", 0.1092, 0.2765, 0.561], ["S", "2a", 0.0912, 0, 0.7892], ["S", "2a", 0.1183, 0, 0.3636], ["S", "2a", 0.6056, 0, 0.3193], ["S", "2a", 0.5984, 0, 0.8072], ["S", "4b", 0.3479, 0.2494, 0.8139], ["S", "4b", 0.3691, 0.2474, 0.365]], "relaxed_in": "r²SCAN", "starting_structure": "a measured one from the Crystallography Open Database"}, "values": {"anisotropy_constant_MJ_per_m3": 0.0081, "anisotropy_energy_meV_per_magnetic_atom": 0.0032, "easy_axis": "[4 0 −3]", "hard_axis": "[0.48 0 1]", "direction_is_clear_of_the_k_point_error": false, "spin_magnetisation_T": 0.32, "orbital_moments_μB": {"spins along [4 0 −3]": {"Cu1": 0.01, "Cu2": 0.009, "V1": -0.026, "V2": -0.022, "V3": -0.023, "S3": 0.002}, "spins along b": {"Cu1": 0.009, "Cu2": 0.01, "V1": -0.03, "V2": -0.022, "V3": -0.022, "S3": 0.002}}}, "ground_state": {"method": "r²SCAN", "program": "dft", "energy_above_hull_meV_per_atom": 73, "magnetic_order": "ferromagnetic", "kind_of_order_is_decided_in_this_method": false}, "notes_on_the_results": {"notes": ["Spin–orbit coupling is added to the collinear state by second variation. In r²SCAN the spin moments within atomic spheres are Cu1 −0.09, Cu2 −0.08, V1 1.68, V2 1.61, V3 1.60, S1 −0.07, S2 −0.05, S3 −0.09, S4 −0.07, S5 −0.08, S6 −0.07 μB.", "The easiest direction comes out as [4 0 −3]. Spins along b cost 0.0032 meV per magnetic atom more, and along [0.48 0 1], the hardest, 0.0532. The barrier between the first two is K = 0.0081 MJ/m³, to within about 0.0078 from the k-points and how they are summed. K is too near its error, so which direction is easier isn't settled.", "In meV per magnetic atom, the energy along b less that along [4 0 −3] is made of +0.0043 from spin–orbit coupling in second variation with smearing, +0.0009 from removing the smearing and −0.0020 from the dipolar fields between the atoms (without a sample's shape). Half the change in each element's spin–orbit energy is Cu +0.0007, V +0.0027, S +0.0009. That splits what two elements cause together equally between them, and would add up to the first part if second order were exact.", "Orbital moments are means over a site's atoms, projected on orthogonalised (Löwdin) atomic orbitals, in second variation, and positive where parallel to the atom's spin.", "The anisotropy field 2|K|/M would be 0.064 T and the hardness 0.31, but no field, magnetic hardness or energy product is given as a value, since K's sign isn't settled.", "The dipolar part is summed over the spin density of the run without spin–orbit coupling. It leaves out each atom's field on itself, taking an atom to be all the points that lie nearest to it. With touching spheres as the atoms, it would be −0.0019 meV per magnetic atom, in place of −0.0020.", "In its projected form, r²SCAN sees the spin density only along the direction that is being tested, so a tilt of the spins away from that direction has no exchange field. Symmetry lets the spins cant when they lie along some of these directions. The projected form leaves out the energy of that canting, which can exceed the whole anisotropy, and reverse its sign.", "The finest k-mesh has 1,152 points. The directions' energies are summed on it by tetrahedra, which have no smearing but converge more slowly with the k-mesh. The density, the spin and orbital moments and the elements' shares have a Gaussian smearing of 0.1 eV. The PAW data and the cutoff, of 495 eV, are the defaults of the DFT code.", "The remaining notes are on the crystal's structure and ground state.", "Its volume ends 6% larger than in the measured structure from which it began, which is beyond the usual error.", "The magnetic order is undecided, since the lowest states are too close to rank with confidence."]}, "run_times": {"this_property": ["r²SCAN single point (15 atoms, 144 k-points, spin-polarised): 48 s on 8 vCPUs (Intel Xeon).", "NumPy and SciPy, dipolar sum over the spin density: 5 s on 8 vCPUs (Intel Xeon).", "r²SCAN single point with force-theorem magnetic anisotropy, continued from the converged state (15 atoms, 144 k-points, 1,152-point k-mesh for the non-self-consistent bands, spin-polarised): 6.7 min on 8 vCPUs (Intel Xeon).", "Together these used 61 vCPU-minutes."]}}